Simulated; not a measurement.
{"subject": "A step of wet etching: the Si–H bond of Si(NH₂)₃–H, attacked in water by HO₂⁻, as an oxidant, with 3 further water molecules", "context": "The cluster is a free molecule that stands for one site of hydrogen-rich nitride or polysilazane, with no lattice to hold it. The etchant is met in the SC-1 clean. Clusters and etchants are crossed systematically, so this needn't be a workable etch, and one step's rate isn't a film's etch rate.", "cluster_smiles": "N[Si:1](N)(N)[H:2]", "etchant_smiles": "[O-:3][OH:4]", "numbered_atoms": "1 is the centre, 2 leaves it, and 3 or an atom like it attacks, and parts from 4. Protons on N, O, S and halogens are free to move, so the names are of the starting forms.", "total_charge": -1, "method": {"search": "A learned potential (OrbMol-v2), with a correction for the solvent that we fitted to DFT, searched at random for the complexes, intermediates and saddles, with protons passing directly or by way of the other molecules. It kept only paths on which the named etchant breaks the named bond, though a water may bind the centre too, and which leave the cluster's other bonds whole. So an attack by another of the molecules, on another bond or on a capping group may be faster. Most of that search ran on a quicker network that we taught to copy the potential, which then refined the lowest. All structures are closed shells, so no path by way of radicals, or of the solid's own electrons and holes, was searched.", "structures_and_vibrations": "B3LYP-D4 in PySCF, in a C-PCM continuum of water with SMD's radii (but at least 2 Å for metals), then converged the lowest candidates, followed each saddle downhill to both its ends by relaxations in short steps, and gave the vibrations, by differences of its forces. Its basis is def2-SVP on H to F, and def2-TZVP on heavier atoms without the main groups' f functions, with diffuse functions on N, chalcogens and halogens. Every structure, vibration and energy here is from DFT or beyond. ", "energies": "Final energies are single points by PySCF, in the def2-TZVPD basis with density fitting, in SMD's continuum of water at 25 °C, with SMD18's radii for Br and I and at least 2 Å for each metal. Elements past Kr have def2's scalar-relativistic core potentials, and there is no other relativity, no spin–orbit coupling and no counterpoise correction. The second continuum is C-PCM, with 1.2 times the van der Waals radii (1.32 Å for H, and at least 2.4 Å for metals) and no surface tensions. The values in a vacuum are on the same structures. There most ions with two or more negative charges don't bind their last electrons, which only the basis holds in. CCSD(T) is a composite estimate of its basis limit in a vacuum, with ωB97M-V's solvation energy added: Hartree–Fock in quadruple zeta, MP2's correlation extrapolated from triple and quadruple zeta (both by PySCF), and Psi4's DLPNO-CCSD(T) less its local MP2 in triple zeta, with its normal cut-offs, but for a tight one on pairs and looser ones on triples. The bases are jun-cc-pV(n+d)Z for H, B to F and Al to Cl, cc-pwCVnZ for the d block, and aug-cc-pwCVnZ less its highest diffuse shell for the heavier p block, with core potentials from Cu on. The d block's outer cores and the heavier p block's d shells are correlated, and other cores are frozen. On 14 small reactions of ours, the local approximation was 0.014 eV (0.6% of their mean size) from canonical CCSD(T) on average, and at most 0.04 eV (3%), and bound every complex a little too weakly.", "charges_and_bond_orders": "Charges, Wiberg's bond orders (both in intrinsic atomic orbitals) and frontier levels are ωB97M-V's in SMD. Atoms are numbered by their lines in that point's own structure, and angles are in degrees.", "free_energies": "A free energy adds to each method's energy the zero-point and thermal terms of a rigid rotor and harmonic oscillator, with Grimme's free-rotor entropy for soft modes, at 1 mol/L. Each state is the lowest arrangement that was found for it, with no symmetry number or entropy of conformers, so values are for one bond. Changes of conformer and of hydrogen bonds, the moves of protons away from an intermediate's centre or within the reactants' and products' complexes, and a metal's uptake of water are all taken to be fast.", "barriers_and_rates": "The barrier is the largest rise in free energy along the path, from the separate reactants, their complex, or any intermediate that is reached before that rise's top. B3LYP-D4, with estimated thermal terms, judges which minima off the path are so reached. But where such a minimum seemed deep enough to raise the barrier, and its way in lay within about 30 kJ/mol of that top, ωB97M-V at 25 °C settles it for all methods. Every method's barrier is along the path that is lowest by ωB97M-V, which needn't be its own lowest. Rates are Eyring's, with no tunnelling or recrossing. The continuum is that of pure water at 25 °C at every temperature, which is a rough stand-in for a hot or concentrated bath, and its own entropy is counted in the energy. Bringing molecules together costs a gas's entropy here, so a barrier from the separate reactants probably grows too fast with temperature, by roughly 15 kJ/mol in 100 K, and these rates give no reliable activation energy."}, "known_errors": "These calculations missed their check against measurements, in every method. On 31 measured rates of molecules in water, ωB97M-V's barriers are 13 kJ/mol (17%) off on average, which is over a hundredfold in rate. It orders 49 of 53 clearly different pairs of molecules' rates rightly, but its differences are about as far off as the measured ones are large. Against 19 etch rates of Si, Ge and their compounds, each taken as one site's barrier, it's 27 kJ/mol (30%) off, and orders only 16 of 21 clear pairs rightly, so it doesn't predict selectivities. Its 22 activation energies are 30 kJ/mol (51%) too low on average. No molecule tested an oxidation, fluoride's attack on Si, or any bond of Si or Ge but Si–O, and nothing tested HfO₂, ZrO₂, a low-k film or any III–V compound but AlN. For Si–Si and Si–H bonds, ωB97M-V's barriers are 4 kJ/mol (5%) off on average against five etch rates of silicon, in baths with no oxidant. In our oxidations by peroxides, ωB97M-V is on average 14 kJ/mol (about 12% of the barrier) above CCSD(T) at 100 highest saddles whose O–O is over 1.7 Å, by up to 49, but on average level with it at 292 shorter ones. So a barrier with a long O–O is probably too high, and its choice between two mechanisms with unlike O–O lengths is unreliable. The products' complex is the lowest oxidised form that was found, which may lie further steps beyond the last saddle. In our own tests, three new searches in place of the one, with an earlier and less thorough way of following them up, moved 102 barriers by 4 kJ/mol (6%) on average, 13 of them by over 10, and by at most 26. Converging and vibrating the structures again in a triple-zeta basis on every atom moved 21 smaller cases' barriers by 1.2 kJ/mol (1.4%) on average, and by at most 4. The forces leave out the grid's response. Adding it, on a finer grid, moved 34 structures' free energies by 0.3 kJ/mol on average (0.4% of a typical barrier), and by at most 3.", "separate_reactants": {"about": "The zero of every level is the cluster alone at 1 mol/L, and the etchant together with its waters at 1 mol/L, each in the continuum. The etchant's waters are arranged as in a further search, for forms with fewer hydrogen bonds, whose softer vibrations lower the free energy. ", "cluster": {"centre": "Si2", "centre's_charge": 1.52, "centre's_neighbours": [{"atoms": "Si2–H7", "group": "H, which leaves", "length_ang": 1.49, "bond_order": 0.83, "charge": -0.24}, {"atoms": "Si2–N1", "group": "NH₂", "length_ang": 1.724, "bond_order": 0.82, "charge": -1.06, "hydrogen_bonds_accepted": 0, "angle_from_the_leaving_atom": 104}, {"atoms": "Si2–N3", "group": "NH₂", "length_ang": 1.716, "bond_order": 0.82, "charge": -1.06, "hydrogen_bonds_accepted": 0, "angle_from_the_leaving_atom": 119}, {"atoms": "Si2–N4", "group": "NH₂", "length_ang": 1.724, "bond_order": 0.82, "charge": -1.06, "hydrogen_bonds_accepted": 0, "angle_from_the_leaving_atom": 104}], "highest_filled_eV": -9.31, "lowest_empty_eV": 1.067}, "etchant_with_its_waters": {"molecules": "HO₂⁻ + 3 H₂O", "highest_filled_eV": -8.871, "imaginary_modes_counted_as_real_per_cm": ["54i"]}}, "mechanism": "oxidation in several steps", "lowest_path_found": [{"point": "the reactants' complex", "molecules": "SiH₇N₃ + HO₂⁻ + 3 H₂O", "free_energy_at_25_C_kJ_per_mol": {"ωB97M-V": 30.3, "PBE0-D3(BJ)": 22.8, "r²SCAN-D4": 21.0, "LC-ωPBE-D3(BJ)": 30.8, "CCSD(T)": 32.2, "ωB97M-V in C-PCM": 39.7}, "energy_without_thermal_terms_by_ωB97M-V_kJ_per_mol": -41.6, "centre": "Si2", "centre's_charge": 1.54, "centre's_neighbours": [{"atoms": "Si2–H5", "group": "H, which leaves", "length_ang": 1.489, "bond_order": 0.84, "charge": -0.22}, {"atoms": "Si2–N1", "group": "NH₂", "length_ang": 1.739, "bond_order": 0.77, "charge": -1.02, "hydrogen_bonds_accepted": 1, "angle_from_the_leaving_atom": 112}, {"atoms": "Si2–N3", "group": "NH₂", "length_ang": 1.73, "bond_order": 0.79, "charge": -1.03, "hydrogen_bonds_accepted": 1, "angle_from_the_leaving_atom": 114}, {"atoms": "Si2–N4", "group": "NH₂", "length_ang": 1.721, "bond_order": 0.83, "charge": -1.03, "hydrogen_bonds_accepted": 1, "angle_from_the_leaving_atom": 105}]}, {"point": "saddle 1", "what": "Between the two ends of its descents, Si2–O7 forms.", "unstable_mode_per_cm": "145i", "that_mode_mostly_changes": ["Si2–O7"], "free_energy_at_25_C_kJ_per_mol": {"ωB97M-V": 52.5, "PBE0-D3(BJ)": 51.8, "r²SCAN-D4": 45.6, "LC-ωPBE-D3(BJ)": 56.5, "CCSD(T)": 56.0, "ωB97M-V in C-PCM": 52.9}, "energy_without_thermal_terms_by_ωB97M-V_kJ_per_mol": -24.0, "centre": "Si2", "centre's_charge": 1.48, "centre's_neighbours": [{"atoms": "Si2–H5", "group": "H, which leaves", "length_ang": 1.509, "bond_order": 0.82, "charge": -0.26}, {"atoms": "Si2–N1", "group": "NH₂", "length_ang": 1.764, "bond_order": 0.71, "charge": -1.02, "hydrogen_bonds_accepted": 1, "angle_from_the_leaving_atom": 105}, {"atoms": "Si2–N3", "group": "NH₂", "length_ang": 1.745, "bond_order": 0.77, "charge": -1.01, "hydrogen_bonds_accepted": 1, "angle_from_the_leaving_atom": 99}, {"atoms": "Si2–N4", "group": "NH₂", "length_ang": 1.72, "bond_order": 0.84, "charge": -1.03, "hydrogen_bonds_accepted": 0, "angle_from_the_leaving_atom": 98}, {"atoms": "Si2–O7", "group": "O(O)", "length_ang": 2.393, "bond_order": 0.17, "charge": -0.54, "hydrogen_bonds_accepted": 2, "angle_from_the_leaving_atom": 175}]}, {"point": "intermediate 1", "what": "an adduct", "molecules": "SiH₈N₃O₂⁻ + 3 H₂O", "free_energy_at_25_C_kJ_per_mol": {"ωB97M-V": 36.8, "PBE0-D3(BJ)": 28.8, "r²SCAN-D4": 19.5, "LC-ωPBE-D3(BJ)": 40.3, "CCSD(T)": 34.0, "ωB97M-V in C-PCM": 35.2}, "energy_without_thermal_terms_by_ωB97M-V_kJ_per_mol": -43.8, "centre": "Si2", "centre's_charge": 1.47, "centre's_neighbours": [{"atoms": "Si2–H5", "group": "H, which leaves", "length_ang": 1.547, "bond_order": 0.73, "charge": -0.31}, {"atoms": "Si2–N1", "group": "NH₂", "length_ang": 1.869, "bond_order": 0.55, "charge": -0.97, "hydrogen_bonds_accepted": 1, "angle_from_the_leaving_atom": 169}, {"atoms": "Si2–N3", "group": "NH₂", "length_ang": 1.771, "bond_order": 0.73, "charge": -1.01, "hydrogen_bonds_accepted": 1, "angle_from_the_leaving_atom": 93}, {"atoms": "Si2–N4", "group": "NH₂", "length_ang": 1.769, "bond_order": 0.74, "charge": -1.0, "hydrogen_bonds_accepted": 1, "angle_from_the_leaving_atom": 91}, {"atoms": "Si2–O7", "group": "O(O)", "length_ang": 1.776, "bond_order": 0.58, "charge": -0.59, "hydrogen_bonds_accepted": 0, "angle_from_the_leaving_atom": 80}]}, {"point": "saddle 2", "what": "Between the two ends of its descents, H5–O7 forms, Si2–H5 breaks, O6–O7 breaks and H19 moves from O8 to O6.", "unstable_mode_per_cm": "680i", "that_mode_mostly_changes": ["H5–O7", "O6–O7"], "free_energy_at_25_C_kJ_per_mol": {"ωB97M-V": 82.6, "PBE0-D3(BJ)": 62.0, "r²SCAN-D4": 28.8, "LC-ωPBE-D3(BJ)": 104.4, "CCSD(T)": 64.2, "ωB97M-V in C-PCM": 80.6}, "energy_without_thermal_terms_by_ωB97M-V_kJ_per_mol": 4.6, "centre": "Si2", "centre's_charge": 1.57, "centre's_neighbours": [{"atoms": "Si2–H5", "group": "H, which leaves", "length_ang": 1.64, "bond_order": 0.49, "charge": -0.21}, {"atoms": "Si2–N1", "group": "NH₂", "length_ang": 1.789, "bond_order": 0.66, "charge": -1.03, "hydrogen_bonds_accepted": 1, "angle_from_the_leaving_atom": 160}, {"atoms": "Si2–N3", "group": "NH₂", "length_ang": 1.756, "bond_order": 0.74, "charge": -1.02, "hydrogen_bonds_accepted": 1, "angle_from_the_leaving_atom": 93}, {"atoms": "Si2–N4", "group": "NH₂", "length_ang": 1.756, "bond_order": 0.74, "charge": -1.01, "hydrogen_bonds_accepted": 1, "angle_from_the_leaving_atom": 90}, {"atoms": "Si2–O7", "group": "O(O)", "length_ang": 1.715, "bond_order": 0.63, "charge": -0.6, "hydrogen_bonds_accepted": 0, "angle_from_the_leaving_atom": 62}], "other_changing_bonds": [{"atoms": "H5–O7", "length_ang": 1.721, "bond_order": 0.22}, {"atoms": "O6–O7", "length_ang": 1.724, "bond_order": 0.7}]}, {"point": "the products' complex", "molecules": "SiH₆N₃O⁻ + 4 H₂O", "free_energy_at_25_C_kJ_per_mol": {"ωB97M-V": -421.9, "PBE0-D3(BJ)": -423.3, "r²SCAN-D4": -426.1, "LC-ωPBE-D3(BJ)": -421.9, "CCSD(T)": -433.2, "ωB97M-V in C-PCM": -417.5}, "energy_without_thermal_terms_by_ωB97M-V_kJ_per_mol": -501.9, "centre": "Si2", "centre's_charge": 1.75, "centre's_neighbours": [{"atoms": "Si2–H5", "group": "H(O), which leaves", "length_ang": 2.865, "bond_order": 0, "charge": 0.37}, {"atoms": "Si2–N1", "group": "NH₂", "length_ang": 1.753, "bond_order": 0.72, "charge": -1.02, "hydrogen_bonds_accepted": 0}, {"atoms": "Si2–N3", "group": "NH₂", "length_ang": 1.73, "bond_order": 0.77, "charge": -1.07, "hydrogen_bonds_accepted": 0}, {"atoms": "Si2–N4", "group": "NH₂", "length_ang": 1.759, "bond_order": 0.71, "charge": -1.01, "hydrogen_bonds_accepted": 1}, {"atoms": "Si2–O6", "group": "O", "length_ang": 1.6, "bond_order": 0.94, "charge": -1.09, "hydrogen_bonds_accepted": 2}]}], "barrier": {"at_25_C_kJ_per_mol": {"ωB97M-V": 82.6, "PBE0-D3(BJ)": 62.0, "r²SCAN-D4": 45.6, "LC-ωPBE-D3(BJ)": 104.4, "CCSD(T)": 64.2, "ωB97M-V in C-PCM": 80.6}, "range_over_the_methods_kJ_per_mol": 58.8, "that_range_as_percent_of_ωB97M-V's_barrier": 71, "by_ωB97M-V_it_runs": "from the separate reactants to saddle 2", "its_parts_by_ωB97M-V_kJ_per_mol": {"energy_in_a_vacuum": -33.6, "the_continuum": 38.2, "zero_point_energy": 15.5, "thermal_enthalpy": -8.4, "minus_T_times_entropy": 70.9}, "the_same_rise_by_the_structures'_B3LYP-D4_kJ_per_mol": 74.7}, "rates": [{"celsius": 25, "barrier_by_ωB97M-V_kJ_per_mol": 82.6, "log10_of_the_rate_per_second_with_1_mol_per_L_of_etchant": {"ωB97M-V": -1.7, "PBE0-D3(BJ)": 1.9, "r²SCAN-D4": 4.8, "LC-ωPBE-D3(BJ)": -5.5, "CCSD(T)": 1.5, "ωB97M-V in C-PCM": -1.3}, "log10_of_the_dilute_rate_constant_from_the_separate_reactants_by_ωB97M-V_L_per_mol_s": -1.7}, {"celsius": 80, "barrier_by_ωB97M-V_kJ_per_mol": 95.1, "log10_of_the_rate_per_second_with_1_mol_per_L_of_etchant": {"ωB97M-V": -1.2, "PBE0-D3(BJ)": 1.9, "r²SCAN-D4": 4.4, "LC-ωPBE-D3(BJ)": -4.4, "CCSD(T)": 1.5, "ωB97M-V in C-PCM": -0.9}}], "other_minima": [{"point": "intermediate 2", "what": "an adduct", "molecules": "SiH₉N₃O + HO₂⁻ + 2 H₂O", "free_energy_at_25_C_kJ_per_mol": {"ωB97M-V": 17.4, "PBE0-D3(BJ)": 12.3, "r²SCAN-D4": 0.4, "LC-ωPBE-D3(BJ)": 17.8, "CCSD(T)": 20.1, "ωB97M-V in C-PCM": 37.3}, "energy_without_thermal_terms_by_ωB97M-V_kJ_per_mol": -81.0, "centre": "Si2", "centre's_charge": 1.49, "centre's_neighbours": [{"atoms": "Si2–H5", "group": "H, which leaves", "length_ang": 1.492, "bond_order": 0.81, "charge": -0.25}, {"atoms": "Si2–N1", "group": "NH₂", "length_ang": 1.752, "bond_order": 0.74, "charge": -1.03, "hydrogen_bonds_accepted": 1, "angle_from_the_leaving_atom": 118}, {"atoms": "Si2–N3", "group": "NH₃", "length_ang": 2.062, "bond_order": 0.38, "charge": -0.76, "hydrogen_bonds_accepted": 0, "angle_from_the_leaving_atom": 86}, {"atoms": "Si2–N4", "group": "NH₃", "length_ang": 1.986, "bond_order": 0.43, "charge": -0.78, "hydrogen_bonds_accepted": 0, "angle_from_the_leaving_atom": 90}, {"atoms": "Si2–O8", "group": "O", "length_ang": 1.608, "bond_order": 0.92, "charge": -1.11, "hydrogen_bonds_accepted": 2, "angle_from_the_leaving_atom": 120}]}, {"point": "intermediate 3", "what": "an adduct", "molecules": "SiH₈N₃O₂⁻ + 3 H₂O", "free_energy_at_25_C_kJ_per_mol": {"ωB97M-V": 22.6, "PBE0-D3(BJ)": 16.6, "r²SCAN-D4": 7.6, "LC-ωPBE-D3(BJ)": 24.9, "CCSD(T)": 22.3, "ωB97M-V in C-PCM": 28.8}, "energy_without_thermal_terms_by_ωB97M-V_kJ_per_mol": -66.7, "centre": "Si2", "centre's_charge": 1.48, "centre's_neighbours": [{"atoms": "Si2–H5", "group": "H, which leaves", "length_ang": 1.527, "bond_order": 0.76, "charge": -0.29}, {"atoms": "Si2–N1", "group": "NH₃", "length_ang": 2.013, "bond_order": 0.39, "charge": -0.78, "hydrogen_bonds_accepted": 0, "angle_from_the_leaving_atom": 173}, {"atoms": "Si2–N3", "group": "NH₂", "length_ang": 1.76, "bond_order": 0.75, "charge": -1.02, "hydrogen_bonds_accepted": 1, "angle_from_the_leaving_atom": 96}, {"atoms": "Si2–N4", "group": "NH₂", "length_ang": 1.762, "bond_order": 0.74, "charge": -1.01, "hydrogen_bonds_accepted": 1, "angle_from_the_leaving_atom": 93}, {"atoms": "Si2–O7", "group": "O(O)", "length_ang": 1.725, "bond_order": 0.67, "charge": -0.62, "hydrogen_bonds_accepted": 0, "angle_from_the_leaving_atom": 86}]}, {"point": "intermediate 4", "what": "an adduct", "molecules": "SiH₉N₃O + HO₂⁻ + 2 H₂O", "free_energy_at_25_C_kJ_per_mol": {"ωB97M-V": 13.7, "PBE0-D3(BJ)": 12.6, "r²SCAN-D4": 4.9, "LC-ωPBE-D3(BJ)": 16.3, "CCSD(T)": 16.9, "ωB97M-V in C-PCM": 21.1}, "energy_without_thermal_terms_by_ωB97M-V_kJ_per_mol": -68.7, "centre": "Si2", "centre's_charge": 1.52, "centre's_neighbours": [{"atoms": "Si2–H5", "group": "H, which leaves", "length_ang": 1.489, "bond_order": 0.81, "charge": -0.27}, {"atoms": "Si2–N1", "group": "NH₂", "length_ang": 1.768, "bond_order": 0.71, "charge": -1.01, "hydrogen_bonds_accepted": 1, "angle_from_the_leaving_atom": 116}, {"atoms": "Si2–N3", "group": "NH₂", "length_ang": 1.731, "bond_order": 0.81, "charge": -1.05, "hydrogen_bonds_accepted": 0, "angle_from_the_leaving_atom": 119}, {"atoms": "Si2–N4", "group": "NH₃", "length_ang": 2.121, "bond_order": 0.35, "charge": -0.78, "hydrogen_bonds_accepted": 0, "angle_from_the_leaving_atom": 81}, {"atoms": "Si2–O8", "group": "OH", "length_ang": 1.735, "bond_order": 0.6, "charge": -0.99, "hydrogen_bonds_accepted": 0, "angle_from_the_leaving_atom": 95}]}, {"point": "intermediate 5", "what": "an adduct", "molecules": "SiH₁₀N₃O₃⁻ + 2 H₂O", "free_energy_at_25_C_kJ_per_mol": {"ωB97M-V": 13.7, "PBE0-D3(BJ)": 15.8, "r²SCAN-D4": 0.8, "LC-ωPBE-D3(BJ)": 18.4, "CCSD(T)": 16.8, "ωB97M-V in C-PCM": 19.3}, "energy_without_thermal_terms_by_ωB97M-V_kJ_per_mol": -76.0, "centre": "Si2", "centre's_charge": 1.5, "centre's_neighbours": [{"atoms": "Si2–H5", "group": "H, which leaves", "length_ang": 1.53, "bond_order": 0.75, "charge": -0.31}, {"atoms": "Si2–N1", "group": "NH₃", "length_ang": 2.049, "bond_order": 0.38, "charge": -0.76, "hydrogen_bonds_accepted": 0, "angle_from_the_leaving_atom": 90}, {"atoms": "Si2–N3", "group": "NH₃", "length_ang": 2.027, "bond_order": 0.39, "charge": -0.76, "hydrogen_bonds_accepted": 0, "angle_from_the_leaving_atom": 90}, {"atoms": "Si2–N4", "group": "NH₂", "length_ang": 1.81, "bond_order": 0.66, "charge": -1.07, "hydrogen_bonds_accepted": 0, "angle_from_the_leaving_atom": 92}, {"atoms": "Si2–O6", "group": "O(O)", "length_ang": 1.812, "bond_order": 0.54, "charge": -0.65, "hydrogen_bonds_accepted": 0, "angle_from_the_leaving_atom": 82}, {"atoms": "Si2–O8", "group": "OH", "length_ang": 1.734, "bond_order": 0.59, "charge": -1.0, "hydrogen_bonds_accepted": 0, "angle_from_the_leaving_atom": 175}]}], "ways_into_side_wells": [{"from": "the reactants' complex", "to": "an adduct", "point": "saddle 3", "what": "Between the two ends of its descents, Si2–O8 forms and H21 moves from O8 to O6.", "unstable_mode_per_cm": "89i", "that_mode_mostly_changes": ["Si2–O8", "O6–H21"], "free_energy_at_25_C_kJ_per_mol": {"ωB97M-V": 66.2, "PBE0-D3(BJ)": 63.2, "r²SCAN-D4": 57.3, "LC-ωPBE-D3(BJ)": 67.7, "CCSD(T)": 71.4, "ωB97M-V in C-PCM": 71.9}, "energy_without_thermal_terms_by_ωB97M-V_kJ_per_mol": -10.2, "centre": "Si2", "centre's_charge": 1.47, "centre's_neighbours": [{"atoms": "Si2–H5", "group": "H, which leaves", "length_ang": 1.518, "bond_order": 0.81, "charge": -0.28}, {"atoms": "Si2–N1", "group": "NH₂", "length_ang": 1.756, "bond_order": 0.76, "charge": -1.02, "hydrogen_bonds_accepted": 1, "angle_from_the_leaving_atom": 95}, {"atoms": "Si2–N3", "group": "NH₂", "length_ang": 1.763, "bond_order": 0.74, "charge": -1.0, "hydrogen_bonds_accepted": 1, "angle_from_the_leaving_atom": 98}, {"atoms": "Si2–N4", "group": "NH₂", "length_ang": 1.754, "bond_order": 0.77, "charge": -1.02, "hydrogen_bonds_accepted": 1, "angle_from_the_leaving_atom": 97}, {"atoms": "Si2–O8", "group": "OH₂", "length_ang": 2.131, "bond_order": 0.26, "charge": -0.78, "hydrogen_bonds_accepted": 0, "angle_from_the_leaving_atom": 180}], "other_changing_bonds": [{"atoms": "O6–H21", "length_ang": 1.41, "bond_order": 0.28}, {"atoms": "O8–H21", "length_ang": 1.076, "bond_order": 0.58}]}, {"from": "an adduct", "to": "intermediate 4", "point": "saddle 4", "what": "Between the two ends of its descents, H15 moves from O9 to N4 and H18 moves from O7 to O9.", "unstable_mode_per_cm": "774i", "that_mode_mostly_changes": ["N4–H15", "O9–H15"], "free_energy_at_25_C_kJ_per_mol": {"ωB97M-V": 47.2, "PBE0-D3(BJ)": 38.7, "r²SCAN-D4": 29.3, "LC-ωPBE-D3(BJ)": 46.5, "CCSD(T)": 50.4, "ωB97M-V in C-PCM": 47.2}, "energy_without_thermal_terms_by_ωB97M-V_kJ_per_mol": -31.2, "centre": "Si2", "centre's_charge": 1.49, "centre's_neighbours": [{"atoms": "Si2–H5", "group": "H, which leaves", "length_ang": 1.504, "bond_order": 0.8, "charge": -0.27}, {"atoms": "Si2–N1", "group": "NH₂", "length_ang": 1.744, "bond_order": 0.79, "charge": -1.04, "hydrogen_bonds_accepted": 0, "angle_from_the_leaving_atom": 118}, {"atoms": "Si2–N3", "group": "NH₂", "length_ang": 1.785, "bond_order": 0.68, "charge": -0.98, "hydrogen_bonds_accepted": 1, "angle_from_the_leaving_atom": 118}, {"atoms": "Si2–N4", "group": "NH₂", "length_ang": 1.914, "bond_order": 0.53, "charge": -0.92, "hydrogen_bonds_accepted": 1, "angle_from_the_leaving_atom": 92}, {"atoms": "Si2–O8", "group": "OH", "length_ang": 1.825, "bond_order": 0.5, "charge": -0.93, "hydrogen_bonds_accepted": 1, "angle_from_the_leaving_atom": 91}], "other_changing_bonds": [{"atoms": "N4–H15", "length_ang": 1.378, "bond_order": 0.38}, {"atoms": "O9–H15", "length_ang": 1.158, "bond_order": 0.49}]}, {"from": "intermediate 4", "to": "intermediate 2", "point": "saddle 5", "what": "Between the two ends of its descents, H16 moves from O10 to N4 and H23 moves from O8 to O10.", "unstable_mode_per_cm": "1073i", "that_mode_mostly_changes": ["O10–H16", "N4–H16"], "free_energy_at_25_C_kJ_per_mol": {"ωB97M-V": 51.2, "PBE0-D3(BJ)": 41.2, "r²SCAN-D4": 32.0, "LC-ωPBE-D3(BJ)": 47.4, "CCSD(T)": 55.1, "ωB97M-V in C-PCM": 64.7}, "energy_without_thermal_terms_by_ωB97M-V_kJ_per_mol": -23.0, "centre": "Si2", "centre's_charge": 1.52, "centre's_neighbours": [{"atoms": "Si2–H5", "group": "H, which leaves", "length_ang": 1.49, "bond_order": 0.8, "charge": -0.27}, {"atoms": "Si2–N1", "group": "NH₂", "length_ang": 1.721, "bond_order": 0.83, "charge": -1.04, "hydrogen_bonds_accepted": 0, "angle_from_the_leaving_atom": 122}, {"atoms": "Si2–N3", "group": "NH₃", "length_ang": 2.017, "bond_order": 0.41, "charge": -0.77, "hydrogen_bonds_accepted": 0, "angle_from_the_leaving_atom": 86}, {"atoms": "Si2–N4", "group": "NH₃", "length_ang": 1.897, "bond_order": 0.55, "charge": -0.88, "hydrogen_bonds_accepted": 0, "angle_from_the_leaving_atom": 92}, {"atoms": "Si2–O8", "group": "OH", "length_ang": 1.688, "bond_order": 0.68, "charge": -0.91, "hydrogen_bonds_accepted": 1, "angle_from_the_leaving_atom": 115}], "other_changing_bonds": [{"atoms": "N4–H16", "length_ang": 1.276, "bond_order": 0.46}, {"atoms": "O10–H16", "length_ang": 1.239, "bond_order": 0.41}]}, {"from": "intermediate 4", "to": "an adduct", "point": "saddle 6", "what": "Between the two ends of its descents, Si2–O6 forms.", "unstable_mode_per_cm": "149i", "that_mode_mostly_changes": ["Si2–O6"], "free_energy_at_25_C_kJ_per_mol": {"ωB97M-V": 60.1, "PBE0-D3(BJ)": 59.6, "r²SCAN-D4": 48.8, "LC-ωPBE-D3(BJ)": 63.7, "CCSD(T)": 63.8, "ωB97M-V in C-PCM": 66.2}, "energy_without_thermal_terms_by_ωB97M-V_kJ_per_mol": -28.5, "centre": "Si2", "centre's_charge": 1.48, "centre's_neighbours": [{"atoms": "Si2–H5", "group": "H, which leaves", "length_ang": 1.503, "bond_order": 0.79, "charge": -0.27}, {"atoms": "Si2–N1", "group": "NH₂", "length_ang": 1.804, "bond_order": 0.66, "charge": -0.99, "hydrogen_bonds_accepted": 1, "angle_from_the_leaving_atom": 153}, {"atoms": "Si2–N3", "group": "NH₂", "length_ang": 1.821, "bond_order": 0.67, "charge": -1.0, "hydrogen_bonds_accepted": 1, "angle_from_the_leaving_atom": 93}, {"atoms": "Si2–N4", "group": "NH₃", "length_ang": 2.055, "bond_order": 0.38, "charge": -0.75, "hydrogen_bonds_accepted": 0, "angle_from_the_leaving_atom": 84}, {"atoms": "Si2–O6", "group": "O(O)", "length_ang": 2.364, "bond_order": 0.22, "charge": -0.55, "hydrogen_bonds_accepted": 2, "angle_from_the_leaving_atom": 73}, {"atoms": "Si2–O8", "group": "OH", "length_ang": 1.746, "bond_order": 0.6, "charge": -0.97, "hydrogen_bonds_accepted": 0, "angle_from_the_leaving_atom": 101}]}, {"from": "an adduct", "to": "intermediate 5", "point": "saddle 7", "what": "Between the two ends of its descents, H11 moves from O7 to N1.", "unstable_mode_per_cm": "973i", "that_mode_mostly_changes": ["N1–H11", "O7–H11"], "free_energy_at_25_C_kJ_per_mol": {"ωB97M-V": 35.0, "PBE0-D3(BJ)": 31.8, "r²SCAN-D4": 15.8, "LC-ωPBE-D3(BJ)": 35.1, "CCSD(T)": 38.2, "ωB97M-V in C-PCM": 43.6}, "energy_without_thermal_terms_by_ωB97M-V_kJ_per_mol": -44.3, "centre": "Si2", "centre's_charge": 1.48, "centre's_neighbours": [{"atoms": "Si2–H5", "group": "H, which leaves", "length_ang": 1.523, "bond_order": 0.76, "charge": -0.3}, {"atoms": "Si2–N1", "group": "NH₂", "length_ang": 1.868, "bond_order": 0.54, "charge": -0.9, "hydrogen_bonds_accepted": 1, "angle_from_the_leaving_atom": 167}, {"atoms": "Si2–N3", "group": "NH₂", "length_ang": 1.842, "bond_order": 0.62, "charge": -1.0, "hydrogen_bonds_accepted": 1, "angle_from_the_leaving_atom": 97}, {"atoms": "Si2–N4", "group": "NH₃", "length_ang": 2.136, "bond_order": 0.34, "charge": -0.76, "hydrogen_bonds_accepted": 0, "angle_from_the_leaving_atom": 86}, {"atoms": "Si2–O6", "group": "O(O)", "length_ang": 1.858, "bond_order": 0.49, "charge": -0.57, "hydrogen_bonds_accepted": 1, "angle_from_the_leaving_atom": 83}, {"atoms": "Si2–O8", "group": "OH", "length_ang": 1.772, "bond_order": 0.56, "charge": -0.98, "hydrogen_bonds_accepted": 0, "angle_from_the_leaving_atom": 95}], "other_changing_bonds": [{"atoms": "N1–H11", "length_ang": 1.31, "bond_order": 0.42}, {"atoms": "O7–H11", "length_ang": 1.192, "bond_order": 0.45}]}, {"from": "intermediate 5", "to": "an adduct", "point": "saddle 8", "what": "Between the two ends of its descents, Si2–O8 breaks and H18 moves from O9 to O8.", "unstable_mode_per_cm": "132i", "that_mode_mostly_changes": ["Si2–O8", "O9–H18"], "free_energy_at_25_C_kJ_per_mol": {"ωB97M-V": 87.4, "PBE0-D3(BJ)": 87.8, "r²SCAN-D4": 73.4, "LC-ωPBE-D3(BJ)": 90.4, "CCSD(T)": 96.5, "ωB97M-V in C-PCM": 101.8}, "energy_without_thermal_terms_by_ωB97M-V_kJ_per_mol": -1.7, "centre": "Si2", "centre's_charge": 1.49, "centre's_neighbours": [{"atoms": "Si2–H5", "group": "H, which leaves", "length_ang": 1.498, "bond_order": 0.8, "charge": -0.27}, {"atoms": "Si2–N1", "group": "NH₃", "length_ang": 1.931, "bond_order": 0.47, "charge": -0.78, "hydrogen_bonds_accepted": 0, "angle_from_the_leaving_atom": 92}, {"atoms": "Si2–N3", "group": "NH₂", "length_ang": 1.768, "bond_order": 0.73, "charge": -1.07, "hydrogen_bonds_accepted": 0, "angle_from_the_leaving_atom": 98}, {"atoms": "Si2–N4", "group": "NH₃", "length_ang": 1.982, "bond_order": 0.43, "charge": -0.75, "hydrogen_bonds_accepted": 0, "angle_from_the_leaving_atom": 88}, {"atoms": "Si2–O6", "group": "O(O)", "length_ang": 1.736, "bond_order": 0.62, "charge": -0.64, "hydrogen_bonds_accepted": 0, "angle_from_the_leaving_atom": 162}, {"atoms": "Si2–O8", "group": "OH₂", "length_ang": 2.262, "bond_order": 0.24, "charge": -0.8, "hydrogen_bonds_accepted": 0, "angle_from_the_leaving_atom": 79}], "other_changing_bonds": [{"atoms": "O8–H18", "length_ang": 1.076, "bond_order": 0.58}, {"atoms": "O9–H18", "length_ang": 1.409, "bond_order": 0.28}]}, {"from": "an adduct", "to": "an adduct", "point": "saddle 9", "what": "Between the two ends of its descents, Si2–O7 forms.", "unstable_mode_per_cm": "195i", "that_mode_mostly_changes": ["Si2–O7"], "free_energy_at_25_C_kJ_per_mol": {"ωB97M-V": 56.5, "PBE0-D3(BJ)": 52.8, "r²SCAN-D4": 42.6, "LC-ωPBE-D3(BJ)": 58.4, "CCSD(T)": 57.0, "ωB97M-V in C-PCM": 73.9}, "energy_without_thermal_terms_by_ωB97M-V_kJ_per_mol": -26.5, "centre": "Si2", "centre's_charge": 1.53, "centre's_neighbours": [{"atoms": "Si2–H5", "group": "H, which leaves", "length_ang": 1.482, "bond_order": 0.82, "charge": -0.25}, {"atoms": "Si2–N1", "group": "NH₃", "length_ang": 1.939, "bond_order": 0.48, "charge": -0.79, "hydrogen_bonds_accepted": 0, "angle_from_the_leaving_atom": 89}, {"atoms": "Si2–N3", "group": "NH₃", "length_ang": 2.011, "bond_order": 0.42, "charge": -0.76, "hydrogen_bonds_accepted": 0, "angle_from_the_leaving_atom": 86}, {"atoms": "Si2–N4", "group": "NH₂", "length_ang": 1.749, "bond_order": 0.76, "charge": -1.02, "hydrogen_bonds_accepted": 1, "angle_from_the_leaving_atom": 114}, {"atoms": "Si2–O6", "group": "O(O)", "length_ang": 1.691, "bond_order": 0.59, "charge": -0.66, "hydrogen_bonds_accepted": 0, "angle_from_the_leaving_atom": 134}, {"atoms": "Si2–O7", "group": "O(O)", "length_ang": 2.195, "bond_order": 0.2, "charge": -0.65, "hydrogen_bonds_accepted": 1, "angle_from_the_leaving_atom": 91}]}, {"from": "an adduct", "to": "intermediate 3", "point": "saddle 10", "what": "Between the two ends of its descents, Si2–O6 goes from 1.80 to 1.83 Å and H14 moves from N3 to O10.", "unstable_mode_per_cm": "1045i", "that_mode_mostly_changes": ["N3–H14", "O10–H14"], "free_energy_at_25_C_kJ_per_mol": {"ωB97M-V": 38.6, "PBE0-D3(BJ)": 32.3, "r²SCAN-D4": 19.1, "LC-ωPBE-D3(BJ)": 38.8, "CCSD(T)": 35.0, "ωB97M-V in C-PCM": 48.9}, "energy_without_thermal_terms_by_ωB97M-V_kJ_per_mol": -35.1, "centre": "Si2", "centre's_charge": 1.53, "centre's_neighbours": [{"atoms": "Si2–H5", "group": "H, which leaves", "length_ang": 1.506, "bond_order": 0.78, "charge": -0.3}, {"atoms": "Si2–N1", "group": "NH₃", "length_ang": 2.069, "bond_order": 0.38, "charge": -0.76, "hydrogen_bonds_accepted": 0, "angle_from_the_leaving_atom": 84}, {"atoms": "Si2–N3", "group": "NH₂", "length_ang": 1.877, "bond_order": 0.56, "charge": -0.88, "hydrogen_bonds_accepted": 1, "angle_from_the_leaving_atom": 92}, {"atoms": "Si2–N4", "group": "NH₂", "length_ang": 1.797, "bond_order": 0.68, "charge": -1.01, "hydrogen_bonds_accepted": 1, "angle_from_the_leaving_atom": 105}, {"atoms": "Si2–O6", "group": "O(O)", "length_ang": 1.817, "bond_order": 0.43, "charge": -0.61, "hydrogen_bonds_accepted": 1, "angle_from_the_leaving_atom": 99}, {"atoms": "Si2–O7", "group": "O(O)", "length_ang": 1.762, "bond_order": 0.46, "charge": -0.66, "hydrogen_bonds_accepted": 0, "angle_from_the_leaving_atom": 149}], "other_changing_bonds": [{"atoms": "N3–H14", "length_ang": 1.309, "bond_order": 0.43}, {"atoms": "O10–H14", "length_ang": 1.214, "bond_order": 0.44}]}], "net_reaction": {"about": "That bond's reaction with the neutral reagent, between separate molecules in the continuum with no explicit water, each at 1 mol/L but for water, which is pure. The path's own products may differ from these, as by taking up water. Against eight measured equilibria, ωB97M-V's net reactions are 28 kJ/mol (109%) too favourable for the four in which HF replaces a borate's OH, and 6 (47%) off on average for the rest.", "smiles": "N[SiH](N)N + OO >> N[Si](N)(N)O + O", "free_energy_at_25_C_kJ_per_mol": {"ωB97M-V": -446.6, "PBE0-D3(BJ)": -439.7, "r²SCAN-D4": -443.5, "LC-ωPBE-D3(BJ)": -447.8, "CCSD(T)": -457.9, "ωB97M-V in C-PCM": -443.3}, "energy_without_thermal_terms_by_ωB97M-V_kJ_per_mol": -465.5}, "other_saddles_or_held_points": {"about": "These are the structures' own B3LYP-D4 energies, with no thermal terms, above the reactants' complex. None is on the paths above.", "list": [{"between": ["the products' complex", "intermediate 5"], "is_a_saddle": true, "energy_kJ_per_mol": 47.0, "changing_bonds_ang": ["Si–H 1.63", "H–O 1.67", "O–O 1.78"]}]}, "starts_in_the_search": 8431, "series": ["Si–H, with H or NH₂ on the centre, in which what changes is the number of NH₂ groups on the centre", "Si(NH₂)₃–H with each etchant"], "structures_ang": {"the separate cluster": ["N -0.957 -1.226 -0.567", "Si -0.225 0.054 0.326", "N 1.345 -0.525 0.710", "N 0.040 1.616 -0.352", "H -1.967 -1.214 -0.706", "H -0.493 -1.598 -1.395", "H -1.186 0.306 1.435", "H 2.038 0.096 1.121", "H 1.480 -1.484 1.021", "H -0.754 2.248 -0.451", "H 0.678 1.726 -1.140"], "the reactants' complex": ["N 1.668 1.048 -0.322", "Si 1.454 -0.112 -1.600", "N 1.754 -1.634 -0.835", "N -0.149 -0.036 -2.220", "H 2.332 0.173 -2.767", "O 0.034 0.843 1.968", "O -1.267 0.418 1.440", "O -0.706 -2.073 0.712", "O -2.843 0.438 3.515", "O -1.674 1.976 -0.666", "H 1.459 2.014 -0.581", "H 2.588 1.039 0.126", "H 2.502 -1.675 -0.141", "H 1.818 -2.455 -1.438", "H -0.861 -0.647 -1.820", "H -2.217 0.419 2.715", "H -2.699 -0.409 3.961", "H -0.944 -1.135 0.987", "H 0.133 -1.975 0.210", "H -1.159 1.470 -1.328", "H -1.554 1.419 0.164", "H -0.267 0.018 -3.231", "H 0.599 0.878 1.149"], "saddle 1": ["N 1.888 1.423 0.352", "Si 1.300 0.130 -0.695", "N -0.136 0.518 -1.608", "N 1.605 -1.430 -0.040", "H 2.290 0.064 -1.832", "O 0.314 0.392 2.250", "O -0.388 0.113 1.000", "O -1.648 -2.144 1.101", "O -1.976 2.158 0.754", "O -1.704 -1.873 -1.717", "H 1.498 2.345 0.153", "H 2.905 1.514 0.372", "H -0.859 1.081 -1.162", "H 0.037 0.870 -2.550", "H 2.092 -2.112 -0.617", "H -1.349 1.368 0.864", "H -1.396 2.932 0.716", "H -2.497 -1.983 1.537", "H -1.157 -1.252 1.131", "H -1.141 -1.058 -1.746", "H -1.767 -2.064 -0.756", "H 0.995 -1.871 0.641", "H 1.094 0.878 1.852"], "intermediate 1": ["N 0.383 1.066 -0.819", "Si -0.855 0.431 0.429", "N -2.224 1.115 -0.462", "N -0.002 1.190 1.779", "H -1.767 -0.355 1.400", "O 0.432 -1.366 -1.228", "O -0.454 -1.231 -0.054", "O 2.662 -2.130 0.095", "O -2.056 -0.664 -2.702", "O 2.348 -0.363 2.287", "H 1.230 1.489 -0.441", "H 0.028 1.685 -1.547", "H -3.131 1.075 0.001", "H 1.515 0.143 2.098", "H 0.463 2.088 1.641", "H -1.214 -1.088 -2.449", "H -2.218 -0.036 -1.949", "H 2.538 -3.048 0.380", "H 1.850 -1.913 -0.435", "H -2.122 2.020 -0.922", "H 2.447 -0.982 1.531", "H -0.482 1.186 2.678", "H 0.632 -0.311 -1.314"], "saddle 2": ["N 0.399 1.196 -0.828", "Si -0.769 0.520 0.347", "N -2.239 1.129 -0.397", "N -0.032 1.180 1.797", "H -1.582 -0.585 1.246", "O 0.502 -1.443 -1.344", "O -0.531 -1.144 0.003", "O 2.520 -2.283 0.200", "O -1.950 -0.634 -2.705", "O 2.475 -0.193 2.101", "H 1.224 1.669 -0.463", "H 0.034 1.735 -1.612", "H -3.121 0.944 0.078", "H 1.598 0.255 1.993", "H 0.303 2.144 1.762", "H -1.124 -1.054 -2.387", "H -2.170 -0.008 -1.971", "H 2.239 -3.113 0.614", "H 1.764 -2.025 -0.401", "H -2.237 2.089 -0.741", "H 2.469 -0.927 1.447", "H -0.513 1.023 2.682", "H 0.743 -0.477 -1.421"], "the products' complex": ["N 1.335 1.643 -0.863", "Si 0.406 0.550 0.144", "N 1.530 -0.733 0.435", "N 0.050 1.109 1.773", "H 1.656 0.693 -2.430", "O -0.984 0.245 -0.589", "O -0.913 -0.888 -2.923", "O -1.084 -1.007 3.177", "O 1.699 0.135 -3.251", "O -2.644 -1.320 0.781", "H 2.226 1.965 -0.483", "H 0.828 2.454 -1.217", "H 1.288 -1.446 1.120", "H 1.989 -1.166 -0.364", "H 0.852 1.442 2.310", "H -0.678 1.823 1.829", "H -0.949 -1.842 -2.764", "H -1.554 -0.630 3.936", "H -0.656 -0.222 2.719", "H -0.952 -0.462 -1.996", "H 0.818 -0.302 -3.257", "H -2.032 -0.729 0.245", "H -2.233 -1.313 1.669"], "intermediate 2": ["N -0.280 -0.551 1.493", "Si 0.076 -1.147 -0.116", "N -1.893 -1.741 -0.266", "N 1.994 -0.706 0.153", "H 0.426 -2.589 -0.270", "O 2.025 2.047 -0.269", "O 1.588 1.831 -1.663", "O -0.066 -0.216 -1.419", "O -1.909 1.680 -1.096", "O -0.175 2.343 1.091", "H -1.153 -0.811 1.946", "H 0.464 -0.540 2.190", "H -2.177 -2.450 0.417", "H -2.045 -2.144 -1.195", "H 2.125 0.341 0.132", "H 2.409 -1.075 1.014", "H 2.547 -1.086 -0.620", "H -1.271 0.929 -1.288", "H -0.320 1.394 1.316", "H -1.464 2.111 -0.337", "H -2.547 -0.957 -0.181", "H 0.690 2.295 0.549", "H 0.960 1.042 -1.584"], "intermediate 3": ["N 0.461 0.975 -0.773", "Si -0.944 0.351 0.525", "N -2.168 1.108 -0.487", "N -0.042 1.187 1.787", "H -1.922 -0.275 1.518", "O 0.209 -1.594 -1.131", "O -0.550 -1.273 0.095", "O 2.550 -1.911 -0.112", "O -1.884 -0.837 -2.653", "O 2.319 -0.401 2.232", "H 1.350 1.227 -0.336", "H 0.200 1.742 -1.396", "H -3.103 1.161 -0.083", "H 1.485 0.116 2.102", "H 0.458 2.053 1.583", "H -1.077 -1.221 -2.208", "H -2.154 -0.146 -2.003", "H 2.653 -2.850 0.101", "H 1.621 -1.829 -0.539", "H -1.971 1.975 -0.986", "H 2.404 -0.946 1.415", "H -0.521 1.276 2.682", "H 0.626 0.113 -1.334"], "intermediate 4": ["N 1.450 0.210 -0.205", "Si 0.358 -0.041 1.163", "N 0.753 0.449 2.776", "N -0.266 1.957 0.815", "H -1.070 -0.296 0.825", "O -0.963 -0.942 -2.348", "O 0.434 -0.611 -2.660", "O 0.767 -1.710 1.407", "O -0.654 -2.943 -0.739", "O -1.740 1.476 -1.795", "H 0.789 -0.307 -1.773", "H 2.260 -0.411 -0.193", "H 1.265 -0.193 3.375", "H 0.924 1.416 3.035", "H -0.734 1.966 -0.104", "H -0.967 2.238 1.506", "H 0.458 2.682 0.813", "H -0.790 -2.159 -1.390", "H -2.676 1.450 -1.551", "H 1.773 1.155 -0.407", "H -0.223 -3.635 -1.261", "H -1.493 0.505 -1.997", "H 0.348 -2.255 0.708"], "intermediate 5": ["N -2.109 0.420 0.326", "Si -0.412 -0.729 0.338", "N 1.347 -1.736 0.356", "N -1.340 -2.270 0.134", "H -0.484 -0.822 1.863", "O 0.517 0.779 0.718", "O 1.010 1.555 -0.442", "O -0.256 -0.501 -1.374", "O 3.312 0.431 -0.714", "O -0.996 3.147 -0.699", "H -2.810 0.058 -0.325", "H -1.898 1.388 0.048", "H 1.570 -2.094 1.288", "H 2.130 -1.139 0.059", "H 2.425 0.933 -0.609", "H -1.994 -2.467 0.891", "H -1.850 -2.369 -0.745", "H 3.891 0.791 -0.026", "H -0.918 3.817 -0.005", "H -2.549 0.458 1.249", "H 1.309 -2.542 -0.271", "H -0.160 2.562 -0.604", "H 0.264 0.332 -1.457"], "saddle 3": ["N 0.977 1.040 1.371", "Si 1.219 -0.090 0.049", "N 0.553 0.310 -1.534", "N 1.547 -1.751 0.505", "H 2.659 0.308 -0.219", "O -2.348 1.095 -0.450", "O -1.458 2.147 -0.959", "O -0.805 -0.645 0.421", "O -3.138 -0.154 -2.611", "O 1.550 -1.026 3.302", "H 0.042 1.393 1.567", "H 1.641 1.812 1.399", "H 1.259 0.517 -2.241", "H -0.119 -0.345 -1.935", "H 2.443 -2.119 0.188", "H -0.657 1.619 -1.244", "H 0.820 -2.452 0.364", "H -2.855 0.350 -1.779", "H 1.347 -0.149 2.898", "H -3.825 0.395 -3.015", "H -1.497 0.112 0.096", "H 1.630 -1.552 2.470", "H -0.986 -0.815 1.358"], "saddle 4": ["N -0.161 0.291 1.781", "Si 1.123 0.376 0.604", "N 0.887 0.303 -1.164", "N 1.253 -1.533 0.629", "H 2.527 0.539 1.117", "O -1.697 0.160 -1.848", "O -2.367 -0.571 -0.790", "O 0.928 2.185 0.461", "O -0.769 -2.603 -0.463", "O -1.485 2.828 -0.639", "H -0.785 1.079 1.926", "H -0.623 -0.587 2.003", "H 1.176 1.139 -1.671", "H 1.273 -0.511 -1.639", "H 0.156 -2.146 0.061", "H 2.088 -1.852 0.130", "H 1.369 -1.881 1.585", "H -1.788 -1.401 -0.673", "H -1.716 2.000 -1.102", "H -1.126 -3.269 0.143", "H -0.711 0.201 -1.546", "H -0.608 2.623 -0.217", "H 1.055 2.628 1.311"], "saddle 5": ["N -1.036 -2.294 0.356", "Si -0.367 -0.889 -0.379", "N -1.692 0.216 0.666", "N 0.897 -1.856 -1.411", "H -0.964 -0.273 -1.597", "O 0.847 3.288 1.079", "O 0.799 2.186 2.058", "O 0.825 0.031 0.383", "O -1.360 3.020 -0.110", "O 2.932 -0.409 -1.247", "H -1.770 -2.289 1.058", "H -0.711 -3.233 0.148", "H -2.656 -0.068 0.474", "H -1.615 1.218 0.405", "H 1.152 -2.768 -1.021", "H 1.980 -1.181 -1.427", "H 0.564 -2.036 -2.362", "H 0.805 1.384 1.479", "H -0.449 3.170 0.394", "H -1.999 3.600 0.328", "H -1.564 0.163 1.682", "H 3.664 -0.942 -0.903", "H 1.716 -0.039 -0.053"], "saddle 6": ["N -1.010 -1.390 -0.113", "Si -0.113 -0.196 0.899", "N 1.292 -1.316 1.198", "N -1.597 1.148 0.433", "H 0.731 1.032 1.092", "O 0.661 0.472 -1.233", "O -0.098 -0.234 -2.270", "O -0.914 -0.286 2.447", "O 2.868 -0.966 -1.046", "O -0.031 2.918 -1.660", "H -0.616 -0.840 -1.640", "H -0.677 -2.348 -0.011", "H 1.052 -2.283 1.432", "H 1.901 -0.974 1.943", "H -2.530 0.755 0.283", "H -1.351 1.691 -0.401", "H -1.680 1.814 1.205", "H 2.447 -1.264 -0.189", "H 0.288 1.957 -1.522", "H -2.019 -1.404 0.029", "H 2.140 -0.330 -1.301", "H -0.253 2.978 -2.600", "H -0.492 -0.935 3.027"], "saddle 7": ["N -0.898 -1.414 -0.152", "Si -0.003 -0.078 0.799", "N 1.513 -1.111 0.976", "N -1.774 1.056 0.431", "H 0.586 1.218 1.340", "O 0.546 0.618 -0.834", "O 0.084 -0.168 -1.994", "O -0.769 -0.533 2.330", "O 2.222 -1.909 -1.534", "O -0.038 3.123 -1.439", "H -0.521 -0.935 -1.311", "H -0.521 -2.348 0.008", "H 1.398 -1.850 1.673", "H 2.300 -0.548 1.304", "H -2.007 1.154 -0.561", "H -1.642 2.001 0.796", "H -2.595 0.670 0.903", "H 2.028 -1.693 -0.561", "H 0.196 2.175 -1.205", "H -1.908 -1.464 -0.022", "H 1.538 -1.350 -1.967", "H 0.663 3.408 -2.042", "H -0.400 -0.021 3.062"], "saddle 8": ["N -1.294 -0.779 -0.289", "Si 0.021 0.485 -0.922", "N -0.032 0.092 -2.644", "N 1.439 1.862 -1.074", "H -0.985 1.595 -0.923", "O 1.332 -0.550 -0.449", "O 1.036 -1.990 -0.314", "O 0.116 1.148 1.239", "O -1.443 -0.293 2.521", "O 0.550 -2.180 2.293", "H -2.089 -0.858 -0.926", "H -0.751 -1.667 -0.285", "H 0.336 -0.816 -2.924", "H -0.917 0.249 -3.126", "H 1.521 2.439 -0.232", "H 2.364 1.468 -1.269", "H 1.208 2.488 -1.850", "H -0.568 0.582 1.848", "H -0.176 -1.523 2.449", "H -1.643 -0.611 0.669", "H -1.762 0.104 3.343", "H 0.988 0.870 1.560", "H 0.748 -2.115 1.306"], "saddle 9": ["N -1.306 -1.204 0.494", "Si 0.044 0.181 0.368", "N 1.354 1.685 0.110", "N 1.350 -0.982 0.411", "H -0.429 0.489 -1.002", "O -0.321 0.786 1.905", "O -1.425 1.567 1.228", "O 1.113 -2.244 -2.218", "O -1.420 -2.739 -1.787", "O -0.464 3.957 0.970", "H -1.191 -1.814 1.310", "H -2.219 -0.754 0.602", "H 1.807 1.650 -0.808", "H 2.099 1.706 0.814", "H 1.194 -1.868 0.889", "H -1.581 -3.675 -1.596", "H -0.893 3.039 1.091", "H 1.329 -1.778 -1.378", "H 0.132 -2.482 -2.087", "H 0.865 2.589 0.180", "H -0.975 4.384 0.268", "H 2.297 -0.665 0.608", "H -1.358 -1.826 -0.372"], "saddle 10": ["N -0.492 1.605 -2.027", "Si -0.223 0.154 -0.577", "N 0.127 -1.084 0.789", "N -1.254 1.156 0.501", "H 1.155 0.749 -0.459", "O 0.080 -1.011 -1.938", "O -1.364 -0.851 -1.468", "O 0.636 -3.606 -1.681", "O 0.506 2.341 2.334", "O 1.472 -0.180 2.724", "H 0.108 1.400 -2.829", "H -1.450 1.668 -2.382", "H 0.666 -1.874 0.425", "H 0.832 -0.610 1.786", "H -1.910 1.790 0.045", "H 0.958 1.484 2.554", "H -0.150 2.039 1.644", "H 0.422 -2.632 -1.745", "H 0.227 -3.893 -0.851", "H -0.726 -1.501 1.174", "H 2.402 -0.302 2.484", "H -1.791 0.623 1.186", "H -0.230 2.535 -1.688"]}, "run_times": ["search by a learned potential (OrbMol-v2) plus a model of solvation, 5 runs (11 to 23 atoms): 99 to 1,841 s each on 16 vCPUs (AMD EPYC).", "convergence of saddles, with the descents to their ends, by B3LYP-D4 in C-PCM water, in PySCF, 13 runs (23 atoms): 258 to 731 s each on 8 vCPUs (AMD EPYC, Intel Xeon).", "relaxation of the lowest candidates by B3LYP-D4 in C-PCM water, in PySCF, 8 runs (23 atoms): 64 to 340 s each on 8 vCPUs (AMD EPYC, Intel Xeon).", "vibrations by B3LYP-D4 in C-PCM water, in PySCF, 18 runs (23 atoms): 316 to 794 s each on 16 vCPUs (AMD EPYC, Intel Xeon).", "def2-TZVPD single points in PySCF, in four functionals in SMD water, and in ωB97M-V also in C-PCM and a vacuum, 26 runs (3 to 23 atoms): 18 to 625 s each on 4 vCPUs (AMD EPYC, Intel Xeon).", "relaxation of the lowest candidates by B3LYP-D4 in C-PCM water, in PySCF, 6 runs (3 to 12 atoms): 17 to 146 s each on 4 vCPUs (AMD EPYC).", "vibrations by B3LYP-D4 in C-PCM water, in PySCF, 6 runs (3 to 12 atoms): 7 to 191 s each on 4 vCPUs (AMD EPYC).", "search by a learned potential (OrbMol-v2) plus a model of solvation, with no result as it stopped with an error: 42 s on 16 vCPUs (Intel Xeon).", "search by a learned potential (OrbMol-v2) plus a model of solvation, 2 runs (3 to 4 atoms): 10 to 60 s each on 4 vCPUs (AMD EPYC)."]}